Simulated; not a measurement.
{"formula": "Cs3K2P4", "space_group": "C2/m", "property": "magnetic ground state among collinear orders", "method": {"name": "r²SCAN+rVV10", "program": "dft", "known_error": "On insulators without a U in our tests, it told rightly whether a magnet has a net moment or is an antiferromagnet in 124 of 135, missed measured ordered moments by 0.4 μB on average, and gave an order to 9 of 22 that really have none. Its competing phases and elements may have used any of our builds. Put on one zero, their energies agreed within 0.13 meV per atom in nine of ten, but about one magnetic run in fifty ended in another state."}, "notes": ["The moments are spins alone, and a site's is that within a sphere whose radius is about 0.4 of its atom's shortest bond.", "A label such as P1 counts that element's sites, in the structure's order."], "caution": "Some of these results are doubtful; see the notes after them.", "structure": {"cell": {"a": 11.687, "b": 5.296, "c": 10.55, "beta": 114.65}, "sites": [["Cs", "2a", 0, 0, 0], ["Cs", "4i", 0.2427, 0, 0.8307], ["K", "4i", 0.1189, 0, 0.4196], ["P", "4i", 0.4166, 0, 0.3981], ["P", "4i", 0.4761, 0, 0.2278]], "relaxed_in": "r²SCAN+rVV10", "starting_structure": "a calculated one from the Open Quantum Materials Database"}, "values": {"magnetic_order": "antiferromagnetic", "kind_of_order_is_decided_in_this_method": true, "net_moment_μB_per_formula_unit": 0.0, "site_moments_μB": {"P1": [0.09, -0.09], "P2": [0.03, -0.03]}, "list_of_orders": [{"order": "the ground state's order", "energy_meV_per_magnetic_atom": -14.5}, {"order": "parallel spins", "energy_meV_per_magnetic_atom": 0}, {"order": "no moments", "energy_meV_per_magnetic_atom": 4.9}]}, "ground_state": {"method": "r²SCAN+rVV10", "program": "dft", "energy_above_hull_meV_per_atom": 13}, "notes_on_the_results": {"notes": ["By their coarse meshes of k-points, the list's energies can be several meV off.", "Spins are parallel out to 2.22 Å, and opposed in all of the P1–P1 pairs at 5.30 Å and in all at 5.74 Å. The spins form alternating (1 1 −1) layers, 4.6 Å apart.", "This is the lowest state found from seven collinear starts. The list's distances and energies, per magnetic atom, are from rougher runs with fewer k-points, on the structure relaxed from parallel spins. With the full k-points, and relaxed only where that promised a gain, this state lies 14.2 meV per magnetic atom below parallel spins. Relaxing this order promised next to no gain, so its structure is the one to which the parallel start relaxed. Most of the moment lies outside the spheres of the atoms that count as magnetic, so these energies aren't couplings between those atoms' spins. The atoms that count as magnetic here are half of the P.", "In r²SCAN+rVV10, a gap as narrow as this crystal's is often half the real one, or less."]}}